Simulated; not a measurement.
{"formula": "NaYSi2O6", "space_group": "C2/c", "property": "refractive index and optical absorption", "method": {"name": "r²SCAN by independent particles, moved to HSE06's gap, without excitons, local fields, phonons or spin–orbit coupling", "program": "dft", "known_error": "In our tests on 54 crystals with direct gaps over 1.2 eV, it missed the refractive index measured below the gap by 3% on average, while Abbe numbers were about a quarter too high, and absorption near the edge was often only half the measured."}, "notes": ["The onsets share the error of HSE06's gap. In our tests on 19 crystals other than halides to which it gave over 6 eV, HSE06 missed the measured gap, mostly an edge of absorption, by 0.65 eV on average, and was usually too narrow.", "The remaining notes are on the crystal's structure and ground state.", "The gap in r²SCAN is typically 20 to 30% too narrow, by our tests."], "values": {"refractive_index_at_long_wavelengths": 1.65, "electronic_permittivity": 2.74, "refractive_index_at_589_nm": 1.67, "refractive_index_at_589_nm_by_polarisation": {"nearly perpendicular to the ab plane": 1.66, "at 3° from a": 1.67, "along b": 1.68}, "birefringence_at_long_wavelengths": 0.014, "birefringence_at_589_nm": 0.015, "abbe_number": 67, "onset_of_direct_absorption_at_1_per_μm_eV": 7.26, "onset_above_band_gap_eV": 0.51, "onset_of_direct_absorption_at_10_per_μm_eV": 8.12, "direct_absorption_at_589_nm_per_μm": 0, "efficiency_of_an_ideal_solar_cell_0.5_μm_thick_by_direct_absorption_percent": 0.0}, "structure": {"cell": {"a": 8.194, "b": 10.422, "c": 17.525, "beta": 100.31}, "sites": [["Na", "4e", 0, 0.1216, 0.25], ["Na", "8f", 0.182, 0.1897, 0.0836], ["Y", "4e", 0, 0.6078, 0.25], ["Y", "8f", 0.1908, 0.4507, 0.5713], ["Si", "8f", 0.0092, 0.172, 0.5998], ["Si", "8f", 0.1319, 0.3279, 0.3979], ["Si", "8f", 0.2336, 0.1191, 0.7436], ["O", "8f", 0.0017, 0.3228, 0.8785], ["O", "8f", 0.0235, 0.4011, 0.4517], ["O", "8f", 0.0608, 0.0886, 0.6807], ["O", "8f", 0.0913, 0.1794, 0.3833], ["O", "8f", 0.1255, 0.4037, 0.3146], ["O", "8f", 0.1551, 0.1176, 0.9527], ["O", "8f", 0.1727, 0.1577, 0.5556], ["O", "8f", 0.2159, 0.4964, 0.1969], ["O", "8f", 0.2286, 0.2603, 0.7779]], "relaxed_in": "r²SCAN", "starting_structure": "a calculated one from the Materials Project"}, "ground_state": {"method": "r²SCAN", "program": "dft", "energy_above_hull_meV_per_atom": 3, "magnetic_order": "none"}, "notes_on_the_results": {"notes": ["Every transition is moved up by 1.06 eV, which makes the least direct gap 6.75 eV, as in HSE06. That is also its band gap.", "The transition across r²SCAN's least direct gap, at Γ, is weak: its Kane energy 2|p|²/m is 0.09 eV, as a mean over polarisations. That is summed over the 2 transitions within about 0.03 eV of the lowest. The first transition at that point whose mean Kane energy is 1 eV or more lies 0.48 eV higher.", "Direct absorption that is under 1 per μm, but can still matter in a thick piece, begins at the least direct gap of 6.75 eV.", "Some polarisation reaches 1 per μm at 7.22 eV, and at 7.50 eV all of them do, a spread of 0.27 eV. The first polarisation lies at 11° from c and the last along b, 90° apart.", "Up to 14 eV, the mean ε₂, smoothed by 0.1 eV, has a peak of 3.3 at 9.6 eV."]}, "run_times": {"this_property": ["HSE06 single point with band energies (60 atoms, 9 k-points, bands at 6 k-points): 54 s on 16 vCPUs (Intel Xeon).", "r²SCAN single point with independent-particle optics (60 atoms, 24 k-points, 12-point k-mesh for the optics, 397 bands, k·p interpolation between the k-points): 1.9 min on 16 vCPUs (Intel Xeon).", "r²SCAN single point with independent-particle optics (60 atoms, 24 k-points, 1 k-point for the optics, 145 empty bands): 26 s on 16 vCPUs (AMD EPYC).", "Together these used 51 vCPU-minutes."]}}